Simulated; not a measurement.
{"formula": "Na2Y3(TeO3)4Cl3", "space_group": "C2/c", "property": "electric field gradients and quadrupole couplings", "method": {"name": "r²SCAN", "program": "dft", "known_error": "In our tests on 74 crystals, 83 quadrupole couplings of various elements lay typically 10% from the measured ones, and within 25% four times in five, though small ones can be far off."}, "notes": ["The gradients are for atoms at rest. Vzz is the tensor's principal value of largest size. A coupling is the size of eQVzz/h, for the isotope's tabulated quadrupole moment Q (Stone, IAEA, INDC(NDS)-0833, 2021). A site's number counts its element's sites in the structure's order.", "Spin–orbit coupling is left out, which can move the gradients at and beside Te. In our tests it moved some heavy elements' by next to nothing, and Bi's in Bi₂Se₃ by over half.", "The remaining notes are on the crystal's structure and ground state.", "The gap in r²SCAN is typically 20 to 30% too narrow, by our tests."], "caution": "Some of these results are doubtful; see the notes after them.", "structure": {"cell": {"a": 23.866, "b": 5.535, "c": 16.63, "beta": 133.95}, "sites": [["Na", "8f", 0.1648, 0.2126, 0.0682], ["Y", "4e", 0, 0.7508, 0.25], ["Y", "8f", 0.001, 0.2505, 0.0852], ["Te", "8f", 0.133, 0.2022, 0.6972], ["Te", "8f", 0.1355, 0.3027, 0.404], ["Cl", "4c", 0.25, 0.25, 0], ["Cl", "8f", 0.2484, 0.2449, 0.6672], ["O", "8f", 0.067, 0.0778, 0.7117], ["O", "8f", 0.0689, 0.4448, 0.5909], ["O", "8f", 0.0708, 0.4263, 0.2574], ["O", "8f", 0.074, 0.0517, 0.3864], ["O", "8f", 0.0847, 0.0174, 0.0769], ["O", "8f", 0.0864, 0.4815, 0.9274]], "relaxed_in": "r²SCAN", "starting_structure": "a calculated one from the Materials Project"}, "values": {"sites": {"Na": {"Vzz_1e21_V_per_m2": -1.2, "asymmetry": 0.95, "isotope": "23Na", "quadrupole_coupling_size_MHz": 3.02, "highest_NQR_line_MHz": 1.72}, "Y1": {"Vzz_1e21_V_per_m2": 5.76, "asymmetry": 0.22}, "Y2": {"Vzz_1e21_V_per_m2": 4.11, "asymmetry": 0.87}, "Te1": {"Vzz_1e21_V_per_m2": -50.6, "asymmetry": 0.18}, "Te2": {"Vzz_1e21_V_per_m2": -49.5, "asymmetry": 0.15}, "Cl1": {"Vzz_1e21_V_per_m2": 3.41, "asymmetry": 0.54, "Vzz_axis": "towards a neighbouring Te", "isotope": "35Cl", "quadrupole_coupling_size_MHz": 6.74, "highest_NQR_line_MHz": 3.53}, "Cl2": {"Vzz_1e21_V_per_m2": -1.76, "asymmetry": 0.6, "Vzz_axis": "at 61° to its shortest bond (to Na)", "isotope": "35Cl", "quadrupole_coupling_size_MHz": 3.48, "highest_NQR_line_MHz": 1.85}, "O1": {"Vzz_1e21_V_per_m2": 9.37, "asymmetry": 0.18, "isotope": "17O", "quadrupole_coupling_size_MHz": 5.8, "highest_NQR_line_MHz": 1.73}, "O2": {"Vzz_1e21_V_per_m2": 9.8, "asymmetry": 0.2, "isotope": "17O", "quadrupole_coupling_size_MHz": 6.07, "highest_NQR_line_MHz": 1.81}, "O3": {"Vzz_1e21_V_per_m2": 9.73, "asymmetry": 0.2, "isotope": "17O", "quadrupole_coupling_size_MHz": 6.02, "highest_NQR_line_MHz": 1.79}, "O4": {"Vzz_1e21_V_per_m2": 9.62, "asymmetry": 0.22, "isotope": "17O", "quadrupole_coupling_size_MHz": 5.96, "highest_NQR_line_MHz": 1.77}, "O5": {"Vzz_1e21_V_per_m2": 11.1, "asymmetry": 0.2, "isotope": "17O", "quadrupole_coupling_size_MHz": 6.84, "highest_NQR_line_MHz": 2.04}, "O6": {"Vzz_1e21_V_per_m2": 11.1, "asymmetry": 0.22, "isotope": "17O", "quadrupole_coupling_size_MHz": 6.89, "highest_NQR_line_MHz": 2.05}}}, "ground_state": {"method": "r²SCAN", "program": "dft", "energy_above_hull_meV_per_atom": 0, "magnetic_order": "none"}, "notes_on_the_results": {"notes": ["By Löwdin's projections, Cl1's p orbital along the axis of Vzz holds 1.85 electrons, and the two across it 1.92 each on average; Cl2's p orbital along the axis of Vzz holds 1.92 electrons, and the two across it 1.88 each on average. These counts move charge from anions to cations, so they compare only between sites with like neighbours, and to about 0.03 electron. In our tests an imbalance of under 0.2 electron followed the gradient poorly.", "Where the asymmetry is near 1, Vzz's sign and axis say little."]}, "run_times": {"this_property": ["r²SCAN single point with electric field gradients (48 atoms, 60 k-points): 30 s on 16 vCPUs (AMD EPYC).", "r²SCAN single point (48 atoms, 60 k-points): 54 s on 16 vCPUs (AMD EPYC).", "Together these used 22 vCPU-minutes."]}}